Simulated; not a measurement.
{"formula": "Rh4Pt3", "space_group": "Imm2", "property": "electric field gradients and quadrupole couplings", "method": {"name": "r²SCAN", "program": "our DFT code", "known_error": "In our tests on 74 crystals, none a known magnet or with a U, 83 quadrupole couplings lay typically 10% from the measured ones, but small ones can be far off, and in four salts with nearly degenerate d orbitals Fe's Mössbauer splittings were mostly 1.6 to 3 times too large."}, "notes": ["The gradients are for atoms at rest. Vzz is the tensor's principal value of largest size. A site's number counts its element's sites in the structure's order. The gradients are calculated with harder PAW data than usual, which can change the gradients at elements other than Pt by about a tenth.", "Spin–orbit coupling is left out, which can move the gradients at and beside Pt. In our tests it moved some heavy elements' by next to nothing, and Bi's in Bi₂Se₃ by over half.", "The gradients are those of the magnetic state, whose order, uneven filling of the orbitals or slight distortion can give a site a gradient or an asymmetry that the structure's symmetry forbids. Where it makes a site's atoms differ, the largest is given."], "caution": "Some of these results are doubtful; see the notes after them.", "structure": {"cell": {"a": 2.728, "b": 3.853, "c": 19.176}, "sites": [["Rh", "2a", 0, 0, 0], ["Rh", "2a", 0, 0, 0.1372], ["Rh", "2a", 0, 0, 0.2805], ["Rh", "2a", 0, 0, 0.5684], ["Pt", "2a", 0, 0, 0.4278], ["Pt", "2a", 0, 0, 0.7089], ["Pt", "2a", 0, 0, 0.8529]], "relaxed_in": "r²SCAN", "starting_structure": "a calculated one from the Alexandria database"}, "values": {"sites": {"Rh1": {"Vzz_1e21_V_per_m2": null}, "Rh2": {"Vzz_1e21_V_per_m2": 1.01, "asymmetry": 0.57}, "Rh3": {"Vzz_1e21_V_per_m2": 0.58, "asymmetry": 0.38}, "Rh4": {"Vzz_1e21_V_per_m2": 0.79, "asymmetry": 0.75}}}, "ground_state": {"method": "r²SCAN", "program": "our DFT code", "energy_above_hull_meV_per_atom": 11, "magnetic_order": "antiferromagnetic", "kind_of_order_is_decided_in_this_method": false}, "notes_on_the_results": {"notes": ["In 10²¹ V/m², Vzz comes out as +0.53 (asymmetry 0.38) at Rh1. That isn't given as a value, since it changes much with the k-points.", "At Pt1, a coarser mesh of k-points changes the gradient by 13%.", "At Pt2, a coarser mesh of k-points changes the gradient by 20%.", "At Pt3, a coarser mesh of k-points changes the gradient by 12%.", "By Löwdin's projections, Pt1's d orbitals hold 8.89 electrons, and dxy + dx²−y² − (dxz + dyz)/2 − dz² is +0.01, with z along the axis of Vzz; Pt2's d orbitals hold 8.85 electrons, and dxy + dx²−y² − (dxz + dyz)/2 − dz² is 0.00, with z along the axis of Vzz; Pt3's d orbitals hold 8.90 electrons, and dxy + dx²−y² − (dxz + dyz)/2 − dz² is +0.02, with z along the axis of Vzz. These counts move charge from anions to cations, so they compare only between sites with like neighbours, and to about 0.03 electron. A positive imbalance makes Vzz more positive, but uneven p orbitals, which aren't counted, often outweigh it.", "The gradient at Pt1, Pt2 and Pt3 is what is left of large parts that cancel. In our repeats of gradients over 0.3 × 10²¹ V/m² that passed our other checks, our DFT code's and VASP's sizes differed by over a quarter at 3 of 36 sites of Pd and 12 of 55 of Pt.", "At Rh2, Rh3 and Rh4, a coarser mesh of k-points may change the gradient by up to a quarter, or by 0.04 × 10²¹ V/m² where it is small.", "The remaining notes are on the crystal's structure and ground state.", "The magnetic order is undecided, since the lowest states are too close to rank with confidence. DFT often gives a metal weak moments that the real one lacks, so this one's may not be real.", "The moments vanish in a run with spin–orbit coupling, so the magnetic order that is given may exist only without it."]}, "run_times": {"this_property": ["Our DFT code, r²SCAN single point with electric field gradients, 2 runs (14 atoms, spin-polarised, 800 eV cutoff): 5.4 min (440 k-points) and 9.3 min (1,008 k-points) on 16 vCPUs (AMD EPYC).", "Our DFT code, r²SCAN single point (14 atoms, 576 k-points, spin-polarised): 2.1 min on 16 vCPUs (AMD EPYC).", "Together these used 4.5 vCPU-hours."]}}